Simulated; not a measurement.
{"formula": "Cu2HgGeS4", "space_group": "Pmn2_1", "property": "piezoelectric response", "method": {"name": "r²SCAN, from the Berry phases and stresses of strained cells, the Born charges and the vibrations at Γ, at 0 K", "program": "dft", "known_error": "In our tests of r²SCAN on three crystals like wurtzite, d₃₃ was 2 to 20% from the measured one, and a soft crystal's coefficients, or those whose electrons' and atoms' parts largely cancel, can be much further off."}, "notes": ["The coefficients are the independent ones of one domain, in Voigt's notation, with x along a and y in the plane of a and b. e is for a held strain, and d for a free crystal.", "The remaining notes are on the crystal's structure and ground state.", "The ground state's two gaps alone don't show whether spin–orbit coupling has inverted the bands.", "r²SCAN puts Cu's and Ag's filled d levels too high, so such a compound's gap is typically 0.6 to 1.1 eV too narrow, and can close."], "caution": "Some of these results are doubtful; see the notes after them.", "values": {"largest_longitudinal_e_C_per_m2": 0.37, "largest_longitudinal_d_pC_per_N": 4.2, "largest_shear_d_pC_per_N": 10.2, "size_of_hydrostatic_d_pC_per_N": 1.0, "largest_longitudinal_g_mV_m_per_N": 33.0, "largest_thickness_coupling_k2_percent": 0.8, "largest_shear_thickness_coupling_k2_percent": 1.9, "largest_clamped_film_e31f_C_per_m2": 0.44, "largest_harvesting_figure_GPa": 1.4, "e_C_per_m2": {"e15": 0.26, "e24": 0.11, "e31": 0.21, "e32": 0.29, "e33": -0.37}, "d_pC_per_N": {"d15": 10.2, "d24": 4.3, "d31": 1.9, "d32": 3.3, "d33": -4.2}, "elastic_constants_GPa": {"C11": 117, "C12": 59.4, "C13": 49.0, "C22": 111, "C23": 46.2, "C33": 146, "C44": 24.5, "C55": 25.7, "C66": 26.4}}, "structure": {"cell": {"a": 7.705, "b": 6.544, "c": 6.315}, "sites": [["Cu", "4b", 0.2494, 0.17, 0], ["Hg", "2a", 0, 0.3448, 0.4949], ["Ge", "2a", 0, 0.6776, 0.0033], ["S", "2a", 0, 0.3433, 0.0911], ["S", "2a", 0, 0.7089, 0.6479], ["S", "4b", 0.2297, 0.8447, 0.1381]], "relaxed_in": "r²SCAN", "starting_structure": "a calculated one from the Materials Project"}, "ground_state": {"method": "r²SCAN", "program": "dft", "energy_above_hull_meV_per_atom": 1, "magnetic_order": "none"}, "notes_on_the_results": {"notes": ["The longitudinal e is largest in size along c, at −0.37 C/m². Of that, +0.68 comes from the electrons with the atoms held, and −1.05 from the atoms' shifts.", "A plate's most nearly longitudinal thickness vibration has a coupling k² of up to 0.8%, with the plate's normal along c. Along it, the static permittivity with the cell held is 14.2, and the stiffness against stretching is 146 GPa. A shear thickness vibration's k² is up to 1.9%, with the normal along a.", "In a film that its substrate holds in the plane, the transverse coefficient e₃₁,f, which is the charge on its faces for a stretch in the plane, is up to 0.44 C/m² in size, with the film's normal along (x, y, z) = (0.90, 0.00, 0.43). The harvesting figure e₃₁,f²/ε is up to 1.4 GPa, with the normal along (x, y, z) = (0.90, 0.00, 0.44), where the film's relative permittivity is 15.5.", "In size, the largest longitudinal d is 4.2 pC/N, along c. The largest voltage coefficient g of a plate with electrodes on its faces, which is d over the free crystal's permittivity, both along its normal, is 33.0 mV m/N, along c. The largest shear coefficient of any cut is 10.2 pC/N in size, with the field along a, and the shear in a plane that contains the field. The hydrostatic coefficient, which is the polarisation that an equal pressure on all sides gives, is 1.0 pC/N in size. For a field along the polar axis, in whichever sense gives the larger result, the least of the three principal strain coefficients is −3.3 pC/N.", "Spin–orbit coupling may invert the bands, and these values, which leave it out, could then be far off."]}, "run_times": {"this_property": ["r²SCAN DFPT Γ-point phonons, permittivity and Born charges with their ground state (16 atoms, 120 k-points, 1,200-point k-mesh for the field's response in a reduced basis): 15 min on 16 vCPUs (AMD EPYC).", "r²SCAN DFPT permittivity and Born charges with their ground state (16 atoms, 490 k-points, 5,184-point k-mesh for the field's response in a reduced basis): 14 min on 32 vCPUs (AMD EPYC).", "r²SCAN single point with Berry-phase polarisation, 7 runs (16 atoms, 294 k-points): 56 s to 2.1 min each on 16 vCPUs, summing to 8.4 min.", "Together these used 14 vCPU-hours."]}}